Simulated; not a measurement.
{"formula": "Mg2TeI2", "space_group": "R-3m", "property": "electric field gradients and quadrupole couplings", "method": {"name": "r²SCAN+rVV10", "program": "dft", "known_error": "In our tests on 74 crystals, 83 quadrupole couplings of various elements lay typically 10% from the measured ones, and within 25% four times in five, though small ones can be far off."}, "notes": ["The gradients are for atoms at rest. Vzz is the tensor's principal value of largest size. A coupling is the size of eQVzz/h, for the isotope's tabulated quadrupole moment Q (Stone, IAEA, INDC(NDS)-0833, 2021).", "Spin–orbit coupling is left out, which can move the gradients at and beside Te and I. In our tests it moved some heavy elements' by next to nothing, and Bi's in Bi₂Se₃ by over half.", "The remaining notes are on the crystal's structure and ground state.", "The gap in r²SCAN+rVV10 is typically 20 to 30% too narrow, by our tests.", "With spin–orbit coupling a gap in r²SCAN+rVV10 is usually too narrow, so it needn't be nearer the real one than the gap without."], "structure": {"cell": {"a": 4.17, "c": 30.85}, "sites": [["Mg", "6c", 0, 0, 0.3892], ["Te", "3a", 0, 0, 0], ["I", "6c", 0, 0, 0.2238]], "relaxed_in": "r²SCAN+rVV10", "starting_structure": "a calculated one, made by putting other elements into a structure from the Materials Project or the Crystallography Open Database and relaxing it with the learned potential PET-OMat"}, "values": {"sites": {"Mg": {"Vzz_1e21_V_per_m2": -0.016, "asymmetry": 0.0, "isotope": "25Mg", "quadrupole_coupling_size_MHz": 0.076, "highest_NQR_line_MHz": 0.023}, "Te": {"Vzz_1e21_V_per_m2": -0.37, "asymmetry": 0.0}, "I": {"Vzz_1e21_V_per_m2": -4.1, "asymmetry": 0.0, "Vzz_axis": "along c", "isotope": "127I", "quadrupole_coupling_size_MHz": 68.2, "highest_NQR_line_MHz": 20.4}}}, "ground_state": {"method": "r²SCAN+rVV10", "program": "dft", "energy_above_hull_meV_per_atom": 16, "magnetic_order": "none"}, "notes_on_the_results": {"notes": ["By Löwdin's projections, I's p orbital along the axis of Vzz holds 1.89 electrons, and the two across it 1.87 each on average. These counts move charge from anions to cations, so they compare only between sites with like neighbours, and to about 0.03 electron. In our tests an imbalance of under 0.2 electron followed the gradient poorly."]}, "run_times": {"this_property": ["r²SCAN+rVV10 single point with electric field gradients (5 atoms, 338 k-points): 7 s on 4 vCPUs (AMD EPYC).", "r²SCAN+rVV10 single point (5 atoms, 338 k-points): 18 s on 4 vCPUs (Intel Xeon).", "Together these used 1.7 vCPU-minutes."]}}